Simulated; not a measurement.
{"formula": "CaSc2TiO6", "space_group": "R3", "property": "point defect", "of": {"defect": "N on O's site", "site": ["O", "9b", 0.0182, 0.3345, 0.1246]}, "method": {"name": "DD-RSH-CAM supercell at one k-point, with the atoms held where r²SCAN left them after a search in PBEsol, and corrected for its size", "program": "VASP 6.6.1, with our DFT code for the band gap and the permittivities, and pydefect 0.10.1 for the correction", "known_error": "Four deep acceptors' levels were 0.4 to 1.2 eV deeper than measured."}, "notes": ["Only the nearest neighbours are listed, so longer bonds may be left out.", "The remaining notes are on the crystal's structure and ground state.", "In a wide-gap oxide of Ti, V, Nb, Ta, Mo or W, the gap in r²SCAN is typically 0 to 15% below the measured edge of absorption, by our tests."], "caution": "Some of these results are doubtful; see the notes after them.", "values": {"host_band_gap_eV": 6.64, "stable_charges": null, "transition_levels": [{"charges": "+3/+2", "above_valence_band_eV": 2.59, "below_conduction_band_eV": 4.06}, {"charges": "+2/0", "above_valence_band_eV": null, "below_conduction_band_eV": null}, {"charges": "0/-1", "above_valence_band_eV": 3.0, "below_conduction_band_eV": 3.64}]}, "structure": {"cell": {"a": 5.356, "c": 14.302}, "sites": [["Ca", "3a", 0, 0, 0], ["Sc", "3a", 0, 0, 0.2195], ["Sc", "3a", 0, 0, 0.7236], ["Ti", "3a", 0, 0, 0.5177], ["O", "9b", 0.0182, 0.3345, 0.1246], ["O", "9b", 0.0786, 0.7088, 0.2828]], "relaxed_in": "r²SCAN", "starting_structure": "a calculated one from the Alexandria database"}, "ground_state": {"method": "r²SCAN", "program": "our DFT code", "energy_above_hull_meV_per_atom": 74, "magnetic_order": "none"}, "notes_on_the_results": {"notes": ["Charges from +3 to −1 were calculated, in a supercell of 60 atoms whose images lie 9.5 Å apart. There, at one mean-value k-point, away from Γ, VASP relaxed 17 defect structures with PBEsol, and then, with r²SCAN, the best at each charge that the defect held. A relaxation stops, often at its first step in the second functional, once it is predicted to gain under 4 meV more in the first or 8 meV in the second, and that gain is counted. One that runs out of steps may have up to 50 meV left. The size correction (after Kumagai and Oba) uses a static permittivity of 21 to 22 by axis. Of two sites it is on the one that is lowest at a charge of −1, by 0.38 eV in PBEsol. Its other charges were started only there, and on another site its levels may differ.", "VASP then ran DD-RSH-CAM on five of the defect's structures and on the perfect cell, with the atoms held. Those are the states that were stable in r²SCAN or might become so, and the hybrid hasn't tested any other charge. The valence-band top is the perfect cell's highest level, moved by r²SCAN's step from its k-point to the true top, and the gap of 6.6 eV is DD-RSH-CAM's by our DFT code. DD-RSH-CAM's share of exact exchange falls from 100% at short range to 22% at long range, which is the inverse of the crystal's electronic permittivity, and is half way between at 0.3 Å. Where a band edge is made of d levels whose shell isn't full, DD-RSH-CAM's gap can be far too wide: by 1 to 3 eV in the monoxides from MnO to NiO (Liu et al., 2020, J. Phys.: Condens. Matter 32, 015502). In our tests it is 0.7 eV too wide in TiO₂, whose shell is empty, and in LiCoO₂, whose cobalt has no moment, it is 6.5 eV where HSE06 gives 4.2.", "The study in r²SCAN has these doubts. The closed shell at a charge of +1 came out unstable beside a stable open one, from whose structure it wasn't started. So a lower form or spin of it may have been missed, and its energy and levels aren't settled. The hybrid ran only on its structures, so a level beside a charge of +1 isn't settled here either.", "As the Fermi level rises through the gap, the defect's charge seems to go from +3 to +2, then 0, then −1. (+3/+2) lies 2.59 eV above the valence-band top and 4.06 eV below the conduction-band bottom. (+2/0) isn't settled, and came out 2.75 eV above the valence-band top and 3.90 eV below the conduction-band bottom. It takes more than one electron at once (negative U), and there the charge +1 lies 0.26 eV higher. (0/−1) lies 3.00 eV above the valence-band top and 3.64 eV below the conduction-band bottom.", "Counting from the valence-band top, the study from r²SCAN's energies, in HSE06's gap of 5.2 eV, has (+3/+2) at 1.70 eV; (+2/0) at 1.86 eV; (0/−1) at 1.96 eV. That puts (+3/+2) 3.51 eV, (+2/0) 3.34 eV and (0/−1) 3.25 eV below HSE06's conduction-band bottom. Not all of that study's levels are settled.", "At a charge of −1, it has 1 Ti at 1.83 Å, 2 Sc at 2.09 to 2.18 Å and 1 Ca at 2.47 Å, where O had 1 Ti at 1.93 Å, 2 Sc at 2.11 to 2.21 Å and 1 Ca at 2.49 Å. At a charge of 0, with one unpaired electron and 78% of the atoms' spin on one N, it has 1 Ti at 2.00 Å, 2 Sc at 2.18 to 2.28 Å and 1 Ca at 2.53 Å, where O had 1 Ti at 1.93 Å, 2 Sc at 2.11 to 2.21 Å and 1 Ca at 2.49 Å. At a charge of +2, with one unpaired electron and 67% of the atoms' spin on one N, it has 1 O at 1.36 Å, 1 Sc at 2.16 Å and 1 Ca at 2.64 Å, where O had 1 Ti at 1.93 Å, 2 Sc at 2.11 to 2.21 Å and 1 Ca at 2.49 Å (of which 1 Sc is now 3.03 Å away and 1 Ti is now 2.14 Å away), and lies 0.7 Å off the site, and one O atom has moved 1.0 Å towards the defect's site. At a charge of +3, it has 2 O at 1.44 Å and 1 Ca at 2.61 Å, where O had 1 Ti at 1.93 Å, 2 Sc at 2.11 to 2.21 Å and 1 Ca at 2.49 Å (of which 2 Sc are now 2.48 to 3.37 Å away and 1 Ti is now 2.22 Å away), and lies 1.2 Å off the site, and 2 O atoms have moved 0.8 to 0.9 Å towards the defect's site.", "At a charge of +3, DD-RSH-CAM leaves a force of 0.8 eV/Å, net of any in the perfect cell, on an atom, so that state might gain up to some tenths of an eV by relaxing."]}, "run_times": {"this_property": ["Our DFT code, r²SCAN DFPT permittivity and Born charges with their ground state (10 atoms, 98 k-points, further k-points of its own for the field's response): 5 s on 16 vCPUs (AMD EPYC).", "Our DFT code, RPA@r²SCAN dielectric matrix at one q-point with its ground state (10 atoms, 4 k-points, 1,063 empty bands, 150 eV screening cutoff): 12 s on 16 vCPUs (Intel Xeon).", "Our DFT code, DD-RSH-CAM single point (10 atoms, 50 k-points): 11 s on 16 vCPUs (AMD EPYC).", "Our DFT code, DD-RSH-CAM's screened stand-in single point with band energies (10 atoms, 50 k-points, bands at 3 k-points): 86 s on 16 vCPUs (Intel Xeon).", "Our DFT code, r²SCAN single point (10 atoms, 98 k-points): 8 s on 4 vCPUs (Intel Xeon).", "Our DFT code, HSE06 single point with band energies (10 atoms, 50 k-points, bands at 3 k-points): 33 s on 16 vCPUs (AMD EPYC).", "Our DFT code, r²SCAN single point with band energies (10 atoms, 196 k-points, bands at 4 k-points): 16 s on 4 vCPUs (AMD EPYC).", "Our DFT code, r²SCAN DFPT Γ-point phonons, permittivity and Born charges with their ground state (10 atoms, 98 k-points, further k-points of its own for the field's response): 20 s on 16 vCPUs (AMD EPYC).", "pydefect, finite-size charge corrections, 22 runs: 2 to 3 s each on 4 vCPUs (AMD EPYC), summing to 51 s.", "Its runs, timed or not, include those on the perfect crystal, and the semilocal search for the defect's structures."]}}